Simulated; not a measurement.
{"formula": "(NH3OH)Cl", "space_group": "P2_1/c", "property": "band gap", "method": {"name": "HSE06, without phonons or spin–orbit coupling, but for the values that name the coupling", "program": "dft", "known_error": "In our tests on crystals of molecules or rare-gas atoms, HSE06's gap was 2 to 4.6 eV narrower than our G₀W₀'s and 3.8 narrower than one measured band gap, though 0.3 above one edge of absorption."}, "notes": ["HSE06's band edges were sought on its k-mesh, at points where the ground state's bands lie at or near their edges, and where its own levels pointed to a narrower gap. So a place that symmetry doesn't fix is usually taken from those bands, and is only rough.", "Coordinates of k are in the reciprocal axes of the conventional cell."], "values": {"band_gap_eV": 7.13, "gap_type": "indirect", "valence_top_at": "zone-boundary point k = (0.5, 0, 0)", "conduction_bottom_at": "near k = (0, 0.24, 0)", "least_direct_gap_eV": 7.27, "least_direct_gap_at": "near k = (0, 0.24, 0)", "band_gap_with_spin_orbit_eV": 7.13}, "structure": {"cell": {"a": 6.815, "b": 5.906, "c": 7.595, "beta": 121.03}, "sites": [["N", "4e", 0.2225, 0.1646, 0.2761], ["H", "4e", 0.0774, 0.1771, 0.131], ["H", "4e", 0.2127, 0.0256, 0.3546], ["H", "4e", 0.2605, 0.0168, 0.8226], ["H", "4e", 0.3701, 0.1526, 0.2689], ["Cl", "4e", 0.261, 0.6895, 0.1076], ["O", "4e", 0.2365, 0.1456, 0.894]], "relaxed_in": "r²SCAN+rVV10", "starting_structure": "a measured one from the Crystallography Open Database"}, "ground_state": {"method": "r²SCAN+rVV10", "program": "dft", "energy_above_hull_meV_per_atom": 230, "band_gap_eV": 6.1, "magnetic_order": "none"}, "notes_on_the_results": {"notes": ["Spin–orbit coupling doesn't change the gap in r²SCAN on this structure, and so is taken not to change HSE06's."]}, "run_times": {"this_property": ["HSE06 single point with band energies (28 atoms, 24 k-points, bands at 8 k-points): 18 s on 16 vCPUs (Intel Xeon).", "r²SCAN single point (28 atoms, 36 k-points): 9 s on 4 vCPUs (Intel Xeon).", "r²SCAN single point (28 atoms, 150 k-points): 8 s on 16 vCPUs (Intel Xeon).", "r²SCAN single point with band energies, 2 runs (28 atoms, 36 k-points): 3 s (bands at 54 k-points) and 10 s (bands at 96 k-points) on 16 vCPUs.", "r²SCAN single point with band energies (28 atoms, 36 k-points, bands at 10 k-points): 11 s on 4 vCPUs (Intel Xeon).", "r²SCAN+SOC single point with band energies (28 atoms, 36 k-points, with a search for the band edges over many further k-points): 14 s on 16 vCPUs (Intel Xeon).", "Together these used 15 vCPU-minutes.", "Of these, the runs added for a study of the band edges with spin–orbit coupling (methods run: r²SCAN, r²SCAN+SOC) used 11 vCPU-minutes.", "A calculation may also rest on runs that weren't added for it."]}}